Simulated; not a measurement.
{"formula": "BaSb", "space_group": "P-6m2", "property": "lattice thermal conductivity", "of": {"temperature_K": 300}, "method": {"name": "the phonons' Boltzmann equation with three-phonon, four-phonon and isotope scattering, and wave-like tunnelling between branches, on forces from r²SCAN+rVV10", "program": "The DFT code, phono3py 4.13 and FourPhonon 1.3, with our own scripts for the force constants", "known_error": "In our test of r²SCAN near 300 K on 44 crystals that are bonded in three dimensions, it lay typically 13% above single crystals' measured values and 50% above polycrystals', and one in ten was off by a factor of 2."}, "notes": ["The conductivity is a mean over directions, for the perfect lattice as it is at 0 K, whether or not that survives to this temperature.", "The force constants were fitted to the forces in 108 randomly displaced supercells, with Born charges found by perturbation theory with r²SCAN.", "The strongest bonds set the cubic forces' share, which says little of a loosely held atom.", "The carriers' medians are weighted by the heat that each mode carries, and that of the free path needn't be the product of the other two. These medians follow whichever modes still carry the heat, so more scattering can raise them.", "Branches are counted from the lowest at each wavevector.", "The phonons' mesh has 3,757 wavevectors, and a listed mode's share of the heat is that of all its equivalent wavevectors together. The modes nearest Γ also stand for the longer waves that the mesh misses, so their shares, and those of the lowest frequencies, depend on the mesh.", "Tunnelling between branches is in the conductivity, and is left out of the shares of the heat and of the medians.", "An element's sites are numbered in the order in which the structure lists them.", "Wavevectors q are in the reciprocal axes of the conventional cell.", "The values leave out spin–orbit coupling.", "The remaining notes are on the crystal's structure and ground state.", "With spin–orbit coupling a gap in r²SCAN+rVV10 is usually too narrow, so it needn't be nearer the real one than the gap without."], "caution": "The crystal's structure or ground state is in some doubt; see the notes after the results.", "structure": {"cell": {"a": 5.434, "c": 6.685}, "sites": [["Ba", "1a", 0, 0, 0], ["Ba", "1d", "1/3", "2/3", 0.5], ["Sb", "2i", "2/3", "1/3", 0.2238]], "relaxed_in": "r²SCAN+rVV10", "starting_structure": "a calculated one from the Alexandria database"}, "values": {"conductivity_W_per_m_K": 2.1, "conductivity_by_axis_W_per_m_K": {"a": 2.2, "b": 2.2, "c": 1.7}, "isotopically_pure_conductivity_W_per_m_K": 2.1, "conductivity_in_100_nm_grains_W_per_m_K": 1.5, "conductivity_by_axis_within_one_100_nm_grain_W_per_m_K": {"a": 1.6, "b": 1.6, "c": 1.3}, "frequency_below_which_heat_is_carried_in_100_nm_grains_cm-1": {"50%": 48, "90%": 90}, "percent_of_heat_by_the_lowest_three_branches_in_100_nm_grains": 67, "lattice_thermal_diffusivity_mm2_per_s": 2.2, "isochoric_heat_capacity_MJ_per_m3_K": 0.95, "heat_carriers": {"median_free_path_nm": 21, "median_speed_km_per_s": 1.6, "median_lifetime_ps": 12, "percent_of_heat_capacity_that_carries_half_the_heat": 2.9}, "frequency_below_which_heat_is_carried_cm-1": {"50%": 40, "90%": 84}, "percent_of_heat_by_frequency_cm-1": {"0 to 10": 6, "10 to 20": 18, "20 to 30": 13, "30 to 40": 13, "40 to 50": 14, "50 to 60": 8, "60 to 70": 9, "70 to 80": 8, "80 to 90": 5, "90 to 100": 3, "over 100": 4}, "percent_of_heat_by_branch": {"1": 25, "2": 22, "3": 29, "4": 5, "5": 6, "6": 3, "7 to 12": 10}, "modes_that_carry_the_most_heat": [{"branch": 3, "at": "q = (1/17, 0, 0)", "equivalent_wavevectors": 6, "frequency_cm-1": 14, "speed_km_per_s": 3.3, "lifetime_ps": 100, "percent_of_heat": 4.0}, {"branch": 2, "at": "q = (1/17, 0, 1/13)", "equivalent_wavevectors": 12, "frequency_cm-1": 10, "speed_km_per_s": 1.8, "lifetime_ps": 200, "percent_of_heat": 3.9}, {"branch": 1, "at": "q = (1/17, 0, 0)", "equivalent_wavevectors": 6, "frequency_cm-1": 6, "speed_km_per_s": 1.5, "lifetime_ps": 330, "percent_of_heat": 2.6}, {"branch": 3, "at": "q = (0, 0, 1/13)", "equivalent_wavevectors": 2, "frequency_cm-1": 11, "speed_km_per_s": 2.9, "lifetime_ps": 190, "percent_of_heat": 1.9}, {"branch": 1, "at": "q = (1/17, 0, 1/13)", "equivalent_wavevectors": 12, "frequency_cm-1": 10, "speed_km_per_s": 1.8, "lifetime_ps": 79, "percent_of_heat": 1.5}, {"branch": 3, "at": "q = (1/17, 0, 1/13)", "equivalent_wavevectors": 12, "frequency_cm-1": 18, "speed_km_per_s": 3.1, "lifetime_ps": 23, "percent_of_heat": 1.3}, {"branch": 2, "at": "q = (1/17, 0, 0)", "equivalent_wavevectors": 6, "frequency_cm-1": 8, "speed_km_per_s": 1.9, "lifetime_ps": 92, "percent_of_heat": 1.2}, {"branch": 3, "at": "q = (2/17, 1/17, 1/13)", "equivalent_wavevectors": 24, "frequency_cm-1": 37, "speed_km_per_s": 3.0, "lifetime_ps": 15, "percent_of_heat": 1.2}], "heat_capacity_weighted_anharmonic_linewidth_percent_of_frequency": 1.7, "cubic_forces_at_classical_thermal_displacements_percent_of_harmonic": 23, "four_phonon_percent_of_heat_carrying_phonons_scattering": 7, "tunnelling_percent_of_conductivity": 3}, "ground_state": {"method": "r²SCAN+rVV10", "program": "dft", "energy_above_hull_meV_per_atom": 24, "magnetic_order": "none"}, "notes_on_the_results": {"notes": ["The conductivity would be 8% higher without four-phonon scattering, and 1% higher in the relaxation-time approximation.", "Our own correction for the longest sound waves, which phono3py's mesh samples poorly, gives 7% of the conductivity.", "The grains' walls are taken to scatter every phonon. The conductivity in grains includes 0.05 W/(m K) of tunnelling, which was calculated again with the walls' scattering added to the modes' widths. The values by axis within one grain include tunnelling.", "By the fitted force constants, the lowest optical mode at Γ is 83 cm⁻¹, moving the atoms mostly along c, with 50% of its kinetic energy on Sb and 50% on Ba (40% on Ba2); and the lowest mode of the waves that double the cell, at A, is 38 cm⁻¹, moving the atoms mostly perpendicular to c, with 60% of its kinetic energy on Sb and 40% on Ba (40% on Ba1). Under 40 cm⁻¹ the fit can be off by tens of cm⁻¹, and can hide a weak instability. A mode can be low because its atoms are heavy, so these shares needn't show which atom is held most loosely.", "A separate calculation of its harmonic spectrum, by frozen waves, found no imaginary mode at its own wavevectors.", "The remaining notes are on the crystal's structure and ground state.", "Another structure of this formula, one from OQMD in space group P-62m, lies 22 meV per atom below the crystal.", "In r²SCAN+rVV10, a gap as narrow as this crystal's is often half the real one, or less."]}, "run_times": {"this_property": ["Drawing of randomly displaced supercells: 1 s on 4 vCPUs (AMD EPYC).", "r²SCAN+rVV10 single point, 112 runs: from 9 s (16 atoms, 3×3×3 k-mesh) to 46 s (32 atoms, 36 k-points) on 16 vCPUs, summing to 34 min.", "r²SCAN DFPT permittivity and Born charges with their ground state (4 atoms, 180 k-points, 2,700-point k-mesh for the density and further k-points of its own for the field's response): 5.7 min on 4 vCPUs (AMD EPYC).", "phono3py and FourPhonon, phonon Boltzmann transport with three-phonon scattering and randomly sampled four-phonon processes, after a fit of force constants to given forces (4 atoms, 3,757 three-phonon q-points): 3.6 min on 16 vCPUs (AMD EPYC).", "Together these used 10 vCPU-hours."]}}